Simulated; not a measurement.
{"material": "amorphous Si₈₀La₂₀ oxynitride with 62% N", "family": "silicate glasses and oxynitrides", "design": {"base": "Si", "second": "La", "second_percent": 20, "third": null, "third_percent": 0, "fourth": null, "fourth_percent": 0, "nitrogen": 62}, "nominal_atomic_percent": {"La": 8.16, "N": 36.7, "O": 22.49, "Si": 32.65}, "method": "One cell of this glass, which learned potentials quenched from the melt and DFT then relaxed. One cell's values scatter about the glass's. Springs kept the hot anions from pairing. So fast a quench leaves more disorder than a real glass has, and the composition may really crystallise or unmix. VASP then calculated the cells in r²SCAN+rVV10 at one k-point, without spin. A cell counts as relaxed if no force is over 0.15 eV/Å. A learned potential proposes how the ions follow a strain or a field, and directions in which it slides are pinned. That can leave one cell's modulus a fifth too high. The moduli are Voigt's averages, an upper bound. Neighbours are counted within 1.32 times the cation's usual distance to its three nearest anions, and their means are over the cations. The mean bond length averages each kind of bond's median. The formation energy is from the elements' crystals and molecules, whose runs had their own cutoff and k-meshes, with no correction. The electrons' responses are plain r²SCAN's. The spectrum is of independent electrons on a finer mesh, with the empty bands raised by HSE06's shift. Tauc's line is fitted where α is 30,000 to 200,000 per cm, and no gap is given where it ends well below the cells' lowest transitions. The index is at 633 nm, from ε∞ in a finite field, with that spectrum's dispersion.", "check_against_measurements": {"summary": "Against measurements on dense films and bulk glasses of oxides and oxynitrides, this method's mean error, and its root-mean-square error in a change, were: density 1% low and 5% (45 cases); Young's modulus 18% low and 21% (29 cases); index 1% high and 3% (34 cases); dielectric constant κ 3% low and 37% (76 cases); Tauc gap 13% low and 23% (31 cases, and 1 with no value). Over amorphous materials of all sorts, they were 1% high and 2% for 50 bond lengths, and 1% high and 13% for 53 coordination numbers. No formation energy or thermal conductivity was compared.", "properties": {"density": {"bar": "met", "least_change_taken_as_resolved": "12%"}, "Young's modulus": {"bar": "missed, with an error in a change of 21% (23% among films), against a bar of 11% and 64% for predicting no change", "least_change_taken_as_resolved": "26%"}, "refractive index": {"bar": "missed, with an error in a change of 4.1% among films, against a bar of 3.5% and 19% for predicting no change", "least_change_taken_as_resolved": "7%"}, "dielectric constant κ": {"bar": "missed, with an error in a change of 37% (45% among films), against a bar of 15% and 90% for predicting no change", "least_change_taken_as_resolved": "45%"}, "Tauc gap": {"bar": "missed, with an error in a change of 23%, against a bar of 9% and 39% for predicting no change", "least_change_taken_as_resolved": "26%"}, "mean bond length": {"bar": "missed, with an error in a change of 2.7% among films, against a bar of 2% and 22% for predicting no change", "least_change_taken_as_resolved": "4%"}, "mean coordination number": {"bar": "missed, with an error in a change of 13% (15% among films), against a bar of 10% and 69% for predicting no change", "least_change_taken_as_resolved": "17%"}}}, "atoms_in_the_cell": {"La": 8, "N": 36, "O": 22, "Si": 32}, "density_g_per_cm3": 3.793, "youngs_modulus_gpa": 135.84, "mean_coordination": 4.675, "mean_bond_length_angstrom": 2.005, "formation_energy_ev_per_atom": -1.91, "bulk_modulus_gpa": 103.5, "shear_modulus_gpa": 53.01, "failures": [], "structure_from_the_learned_potential": {"cubic_cell_side_angstrom": 10.798, "positions_angstrom": {"La": [[8.256, 5.984, 8.019], [1.52, 2.111, 7.774], [5.21, 1.116, 8.357], [5.257, 7.498, 10.175], [4.46, 6.201, 2.341], [1.59, 2.323, 0.905], [7.75, 8.532, 2.762], [1.119, 8.058, 1.992]], "N": [[0.062, 0.072, 3.677], [9.271, 4.203, 6.094], [10.084, 9.69, 9.138], [8.05, 3.852, 1.534], [9.217, 1.709, 7.752], [10.72, 8.153, 4.221], [9.899, 4.507, 3.611], [7.921, 10.213, 7.542], [9.847, 7.287, 1.073], [2.781, 7.239, 3.946], [1.447, 8.427, 7.717], [6.513, 7.843, 6.713], [9.424, 7.89, 6.946], [3.911, 5.232, 10.759], [6.364, 1.645, 1.745], [1.854, 0.021, 9.334], [3.005, 4.662, 3.516], [7.266, 3.724, 4.115], [4.709, 2.467, 10.395], [0.692, 2.611, 5.18], [6.198, 9.702, 1.311], [5.974, 5.211, 6.125], [6.405, 4.908, 9.949], [3.525, 2.18, 2.307], [10.235, 2.098, 2.514], [7.784, 0.387, 10.083], [4.569, 6.797, 8.021], [7.804, 8.152, 9.669], [8.633, 10.585, 1.862], [8.98, 1.414, 5.271], [4.306, 9.446, 8.395], [8.231, 6.432, 4.901], [10.662, 10.27, 6.408], [8.27, 9.133, 4.974], [10.49, 1.501, 10.172], [8.857, 5.578, 10.309]], "O": [[8.239, 3.067, 9.721], [4.236, 8.653, 5.801], [3.862, 8.286, 1.237], [5.367, 3.979, 2.475], [0.464, 10.449, 1.01], [3.324, 5.357, 6.113], [1.822, 3.599, 9.849], [0.973, 5.436, 5.3], [1.397, 5.974, 0.405], [3.447, 1.493, 7.29], [4.787, 2.948, 4.812], [4.505, 4.076, 8.235], [4.01, 0.175, 0.873], [10.604, 4.324, 0.954], [7.026, 6.917, 1.122], [4.138, 9.626, 3.333], [2.069, 9.71, 4.9], [2.159, 5.776, 8.667], [5.864, 7.15, 3.979], [6.913, 2.747, 6.589], [10.739, 6.692, 9.346], [2.323, 8.145, 9.942]], "Si": [[10.483, 5.912, 0.136], [7.78, 4.309, 10.671], [10.136, 0.354, 2.128], [2.382, 5.09, 10.143], [4.001, 3.343, 3.381], [7.83, 8.875, 6.545], [4.675, 1.702, 1.13], [8.329, 9.725, 9.254], [0.325, 10.739, 10.062], [8.593, 2.643, 6.437], [0.455, 9.687, 4.824], [4.914, 4.109, 9.915], [8.54, 4.782, 4.57], [7.243, 0.25, 1.045], [8.343, 7.132, 0.167], [0.051, 4.138, 5.052], [10.649, 9.01, 7.61], [4.516, 5.362, 7.199], [8.963, 1.652, 9.498], [6.13, 3.63, 5.405], [2.516, 5.72, 4.741], [4.568, 9.685, 1.736], [9.188, 0.346, 6.639], [9.667, 3.694, 2.123], [3.324, 8.765, 4.491], [4.816, 8.253, 7.243], [1.432, 7.19, 8.89], [6.806, 3.176, 2.472], [10.444, 1.629, 4.281], [6.526, 6.701, 5.358], [2.614, 9.402, 8.8], [9.383, 7.79, 5.155]]}}, "structure_relaxed_by_dft": {"cubic_cell_side_angstrom": 10.786, "positions_angstrom": {"La": [[8.255, 5.968, 8.008], [1.487, 2.072, 7.774], [5.211, 1.12, 8.333], [5.24, 7.519, 10.174], [4.455, 6.188, 2.338], [1.609, 2.293, 0.942], [7.723, 8.535, 2.773], [1.137, 8.054, 1.981]], "N": [[0.044, 0.076, 3.665], [9.272, 4.197, 6.085], [10.069, 9.674, 9.122], [8.029, 3.857, 1.535], [9.203, 1.702, 7.736], [10.701, 8.145, 4.223], [9.902, 4.514, 3.597], [7.906, 10.21, 7.534], [9.835, 7.306, 1.059], [2.785, 7.23, 3.94], [1.457, 8.407, 7.697], [6.506, 7.826, 6.708], [9.414, 7.891, 6.946], [3.908, 5.204, 10.763], [6.362, 1.642, 1.745], [1.853, 0.011, 9.318], [2.991, 4.647, 3.53], [7.272, 3.705, 4.124], [4.724, 2.453, 10.373], [0.694, 2.608, 5.162], [6.178, 9.69, 1.273], [5.964, 5.2, 6.119], [6.396, 4.911, 9.909], [3.537, 2.185, 2.303], [10.212, 2.103, 2.499], [7.774, 0.406, 10.057], [4.562, 6.786, 8.021], [7.777, 8.155, 9.656], [8.617, 10.564, 1.84], [8.965, 1.419, 5.258], [4.323, 9.43, 8.404], [8.222, 6.426, 4.902], [10.668, 10.268, 6.4], [8.253, 9.124, 4.985], [10.485, 1.497, 10.149], [8.827, 5.595, 10.306]], "O": [[8.259, 3.092, 9.7], [4.222, 8.652, 5.81], [3.82, 8.292, 1.254], [5.364, 3.974, 2.502], [0.462, 10.441, 1.003], [3.318, 5.354, 6.117], [1.809, 3.574, 9.862], [0.968, 5.444, 5.317], [1.393, 5.984, 0.408], [3.429, 1.465, 7.28], [4.787, 2.925, 4.822], [4.498, 4.05, 8.218], [3.987, 0.186, 0.882], [10.577, 4.331, 0.925], [7.008, 6.92, 1.135], [4.188, 9.618, 3.348], [2.072, 9.705, 4.836], [2.171, 5.745, 8.661], [5.852, 7.137, 3.976], [6.902, 2.736, 6.594], [10.731, 6.644, 9.309], [2.335, 8.119, 9.925]], "Si": [[10.461, 5.918, 0.131], [7.76, 4.317, 10.657], [10.112, 0.359, 2.119], [2.374, 5.07, 10.149], [3.993, 3.334, 3.397], [7.814, 8.864, 6.556], [4.683, 1.706, 1.129], [8.315, 9.722, 9.236], [0.324, 10.72, 10.045], [8.586, 2.641, 6.426], [0.454, 9.681, 4.808], [4.911, 4.098, 9.897], [8.542, 4.78, 4.56], [7.231, 0.248, 1.023], [8.324, 7.146, 0.171], [0.063, 4.137, 5.045], [10.648, 9.001, 7.599], [4.511, 5.351, 7.2], [8.956, 1.663, 9.48], [6.126, 3.622, 5.406], [2.512, 5.72, 4.743], [4.557, 9.682, 1.735], [9.173, 0.34, 6.612], [9.652, 3.701, 2.108], [3.337, 8.752, 4.48], [4.815, 8.238, 7.243], [1.441, 7.164, 8.864], [6.804, 3.165, 2.483], [10.421, 1.634, 4.266], [6.52, 6.687, 5.358], [2.621, 9.384, 8.79], [9.374, 7.782, 5.162]]}}, "run_times": ["melt and quench on the learned potential PET-MAD-S 1.6 (with VASP's single points, to correct its pressure), 6 runs (98 atoms): 4,483 to 6,243 s each on 4 vCPUs (AMD EPYC, Intel Xeon).", "r²SCAN+rVV10 relaxation in VASP, 6 runs (98 atoms): 211 to 3,612 s each on 16 vCPUs (AMD EPYC, Intel Xeon).", "r²SCAN response to a field in VASP, 4 runs (98 atoms): 1,057 to 2,332 s each on 16 vCPUs (AMD EPYC, Intel Xeon).", "r²SCAN+rVV10 force constants in VASP, 4 runs (98 atoms): 633 to 753 s each on 16 vCPUs (AMD EPYC).", "r²SCAN+rVV10 elastic constants in VASP, 6 runs (98 atoms): 583 to 2,440 s each on 16 vCPUs (AMD EPYC).", "HSE06 levels in VASP, 4 runs (98 atoms): 186 to 259 s each on 16 vCPUs (AMD EPYC).", "r²SCAN optical spectrum in VASP, 4 runs (98 atoms): 487 to 873 s each on 16 vCPUs (AMD EPYC, Intel Xeon)."]}